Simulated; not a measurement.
{"formula": "Al2Si2O7", "space_group": "C2/c", "property": "Bader charges", "method": {"name": "r²SCAN, with Bader's analysis of the density", "program": "our DFT code", "known_error": "In our tests on over 100 crystals, our DFT code's and VASP's mean charges of an element differed by 0.01 e in the median, and by about 0.3 e at most, in perchlorates, where our DFT code's match a calculation with all the electrons."}, "notes": ["A Bader charge is not an oxidation state: in a salt it's usually smaller, and in an alloy it also counts how the atoms share the space.", "Our own script averages the atoms' charges, and gives any maximum of the density on a bond between two like atoms of a non-metal or metalloid to those atoms.", "The remaining notes are on the crystal's structure and ground state.", "The gap in r²SCAN is typically 20 to 30% too narrow, by our tests."], "structure": {"cell": {"a": 6.91, "b": 7.656, "c": 9.4, "beta": 111.5}, "sites": [["Al", "8f", 0.1753, 0.0743, 0.4782], ["Si", "8f", 0.2386, 0.2533, 0.7953], ["O", "4e", 0, 0.6817, 0.25], ["O", "8f", 0.1078, 0.0901, 0.1055], ["O", "8f", 0.2144, 0.4209, 0.106], ["O", "8f", 0.2192, 0.2685, 0.366]], "relaxed_in": "r²SCAN", "starting_structure": "a calculated one from the Materials Project"}, "values": {"mean_charges_e": {"Al": 2.6, "Si": 3.34, "O": -1.7}, "mean_basin_volumes_Å3": {"Al": 3.4, "Si": 2.7, "O": 14.8}}, "ground_state": {"method": "r²SCAN", "program": "our DFT code", "energy_above_hull_meV_per_atom": 8, "magnetic_order": "none"}, "run_times": {"this_property": ["Our DFT code, r²SCAN single point with Bader charges (22 atoms, 180 k-points): 8 s on 16 vCPUs (AMD EPYC)."]}}